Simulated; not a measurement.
{"formula": "Mg2PdF8", "space_group": "C2/m", "property": "surface energy and band edges", "of": {"face": "(0 0 1)", "termination": "2 F, with MgF2 at 0.14 Å beneath it as cut"}, "method": {"name": "r²SCAN on a slab, with HSE06 for the band edges that are marked so", "program": "dft", "known_error": "In our tests on ten faces, ionisation energies were on average 0.4 eV off in HSE06 and 0.8 in r²SCAN, and up to 1.1 and 1.7 too low (MgO), and seven faces' affinities 0.3 and 0.4 eV off on average, and up to 0.9 and 1.2; the surface energy is untested."}, "notes": ["The band edges are the crystal's own, and leave out the face's states in the gap.", "The cut breaks 6.4 Mg–F (2.06 Å) bonds per nm², for the two new faces together.", "The slab is bare and stoichiometric. A learned potential (PET-OMat) chose its cut and starting positions, from which r²SCAN relaxed it, with its middle held. A reconstruction may have been missed.", "The remaining notes are on the crystal's structure and ground state.", "In our tests on compounds of Rh, Ir, Pd, Pt or Au with oxygen or a halogen, the gap in r²SCAN was typically 30 to 50% narrower than HSE06's, which may itself be too wide."], "values": {"surface_energy_J_per_m2": 0.27, "ionisation_energy_eV": 9.26, "electron_affinity_eV": 6.87, "ionisation_energy_hse06_eV": 10.59, "electron_affinity_hse06_eV": 6.45, "gap_at_face_eV": 1.89, "filled_surface_states_above_valence_top_eV": 0.5, "tensile_surface_stress_averaged_over_directions_N_per_m": 1.4, "outer_atoms_move_out_from_slab_middle_A": {"F": {"least": -0.19, "greatest": 0.22}}}, "structure": {"cell": {"a": 9.241, "b": 6.746, "c": 4.086, "beta": 91.62}, "sites": [["Mg", "4i", 0.3802, 0, 0.2372], ["Pd", "2a", 0, 0, 0], ["F", "4i", 0.1707, 0, 0.2739], ["F", "4i", 0.4044, 0, 0.7397], ["F", "8j", 0.1004, 0.2038, 0.7707]], "relaxed_in": "r²SCAN", "starting_structure": "a calculated one from the Alexandria database", "slab": {"atoms": 55, "thickness_A": 20.4, "surface_cell": {"a": 5.72, "b": 5.72, "gamma": 107.7}}}, "ground_state": {"method": "r²SCAN", "program": "dft", "energy_above_hull_meV_per_atom": 70, "magnetic_order": "none"}, "run_times": {"this_property": ["The learned potential PET-OMat, first guess at the structure, which DFT may not use (11 atoms): 9 s on 4 vCPUs (AMD EPYC).", "The learned potential PET-OMat, screening and relaxations of candidate slabs, 3 runs (at most 128 atoms): from 75 s (1 face) to 7.5 min (12 faces) on 16 vCPUs, summing to 10 min.", "r²SCAN relaxation in a fixed cell, 6 runs (9 k-points, cell with vacuum): from 8 s (33 atoms, 5 steps) to 36 s (44 atoms, 5 steps) on 16 vCPUs, summing to 2.3 min.", "r²SCAN single point, 6 runs: from 12 s (11 atoms, 90 k-points) to 51 s (44 atoms, 4 k-points, cell with vacuum) on 4 vCPUs (Intel Xeon), summing to 2.7 min.", "r²SCAN single point, 6 runs (cell with vacuum): from 7 s (44 atoms, 6 k-points) to 20 s (66 atoms, 9 k-points) on 16 vCPUs (AMD EPYC), summing to 82 s.", "r²SCAN single point with band energies, 3 runs (cell with vacuum): from 27 s (55 atoms, 16 k-points, bands at 24 k-points) to 51 s (66 atoms, 12 k-points, bands at 29 k-points) on 16 vCPUs (AMD EPYC), summing to 1.9 min.", "r²SCAN single point with band energies, 2 runs (11 atoms, bands at 1 k-point): 10 s (54 k-points) and 12 s (80 k-points) on 4 vCPUs (Intel Xeon).", "HSE06 single point with band energies (11 atoms, 80 k-points, bands at 4 k-points): 16 s on 16 vCPUs (AMD EPYC).", "HSE06 single point, 3 runs (cell with vacuum): from 27 s (33 atoms, 9 k-points) to 48 s (44 atoms, 6 k-points) on 16 vCPUs (AMD EPYC), summing to 1.8 min.", "Together these used 4.9 vCPU-hours.", "These runs were for 3 cuts of its faces together."]}}